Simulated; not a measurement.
{"formula": "KNaF2", "space_group": "R-3m", "property": "refractive index and optical absorption", "method": {"name": "r²SCAN by independent particles, moved to HSE06's gap, without excitons, local fields, phonons or spin–orbit coupling", "program": "dft", "known_error": "In our tests on 54 crystals with direct gaps over 1.2 eV, it missed the refractive index measured below the gap by 3% on average, while Abbe numbers were about a quarter too high, and absorption near the edge was often only half the measured."}, "notes": ["The onsets rest on HSE06's gap, which is too narrow in such halides, and leave out excitons, which lower a real edge and so take back part of that error. In our tests on five, that gap lay from 1.5 eV under the measured edge of absorption to 0.3 above it.", "The remaining notes are on the crystal's structure and ground state.", "The gap of a halide in r²SCAN is typically 25 to 35% too narrow, by our tests."], "structure": {"cell": {"a": 3.478, "c": 17.458}, "sites": [["K", "3a", 0, 0, 0], ["Na", "3b", 0, 0, 0.5], ["F", "6c", 0, 0, 0.2389]], "relaxed_in": "r²SCAN", "starting_structure": "a calculated one from the Alexandria database"}, "values": {"refractive_index_at_long_wavelengths": 1.38, "electronic_permittivity": 1.89, "refractive_index_at_589_nm": 1.38, "birefringence_at_long_wavelengths": 0.001, "birefringence_at_589_nm": 0.001, "abbe_number": 100, "onset_of_direct_absorption_at_1_per_μm_eV": 8.35, "onset_above_band_gap_eV": 0.03, "onset_of_direct_absorption_at_10_per_μm_eV": 8.92, "direct_absorption_at_589_nm_per_μm": 0, "efficiency_of_an_ideal_solar_cell_0.5_μm_thick_by_direct_absorption_percent": 0.0}, "ground_state": {"method": "r²SCAN", "program": "dft", "energy_above_hull_meV_per_atom": 38, "magnetic_order": "none"}, "notes_on_the_results": {"notes": ["Every transition is moved up by 1.34 eV, which makes the least direct gap 8.32 eV, as in HSE06. That is also its band gap.", "The transition across r²SCAN's least direct gap, at Γ, is allowed: its Kane energy 2|p|²/m is 1.89 eV, as a mean over polarisations (0.00 across c and 5.7 along c). Another strong transition lies only 0.05 eV higher, and isn't counted.", "The polarisations' onsets lie close together: their spread, from where one reaches 1 per μm to where all do, is 0.05 eV.", "Up to 15 eV, the mean ε₂, smoothed by 0.1 eV, has peaks of 1.5 at 12.6 eV and 1.2 at 14.2 eV."]}, "run_times": {"this_property": ["HSE06 single point with band energies (4 atoms, 108 k-points, bands at 2 k-points): 7 s on 16 vCPUs (Intel Xeon).", "r²SCAN single point with independent-particle optics (4 atoms, 256 k-points, 32 bands, k·p interpolation between the k-points): 15 s on 4 vCPUs (Intel Xeon).", "r²SCAN single point with independent-particle optics (4 atoms, 256 k-points, 1 k-point for the optics, 11 empty bands): 6 s on 4 vCPUs (Intel Xeon).", "Together these used 3.3 vCPU-minutes."]}}